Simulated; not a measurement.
{"formula": "Bi2WO6", "space_group": "Pca2_1", "property": "relaxed structure and ground state", "method": {"name": "vdW-DF3-opt2", "program": "VASP 6.6.1", "in_general": "The crystal is relaxed with density functional theory in VASP, a plane-wave PAW code, using vdW-DF3-opt2, a nonlocal van der Waals functional, with spin. DFT starts from a learned potential's guess (PET-MAD or PET-OMat) where that lies near the starting structure, and from the starting structure too where the guess goes far. A few collinear magnetic orders are tried wherever a moment survives, and the relaxation keeps the starting symmetry unless such an order lowers it. All this is at 0 K, for perfectly ordered crystals, without zero-point energy, spin–orbit coupling or a Hubbard U. VASP gives the energies, forces and stresses, and our own optimiser moves the atoms and the cell, with the stress corrected for the finite cutoff.", "caveats": ["Spin–orbit coupling, which is left out, may narrow this gap. In our tests on 266 insulators with bismuth, pooled over methods from PBE and r²SCAN to hybrids and G₀W₀, it took 0.45 eV off the gap in the median, and up to 1.7."]}, "structure": {"cell": {"a": 5.462, "b": 16.538, "c": 5.454}, "sites": [["Bi", "4a", 0.0186, 0.0775, 0.0136], ["Bi", "4a", 0.0203, 0.5776, 0.5], ["W", "4a", -0.006, 0.7503, 0.0225], ["O", "4a", 0.0608, 0.1404, 0.601], ["O", "4a", 0.0696, 0.6414, 0.0839], ["O", "4a", 0.1999, 0.7674, 0.7675], ["O", "4a", 0.2111, 0.267, 0.8542], ["O", "4a", 0.2431, 0.9984, 0.2884], ["O", "4a", 0.2424, 0.4986, 0.7738]], "relaxed_in": "vdW-DF3-opt2", "starting_structure": "a measured one from the Crystallography Open Database", "before_relaxation": {"space_group": "Pca2_1", "cell": {"a": 5.434, "b": 16.432, "c": 5.456}, "sites": [["Bi", "4a", 0.0141, 0.0747, 0], ["Bi", "4a", 0.0261, 0.5803, 0.488], ["W", "4a", 0.0016, 0.7512, 0.015], ["O", "4a", 0.045, 0.1388, 0.595], ["O", "4a", 0.071, 0.6435, 0.078], ["O", "4a", 0.205, 0.7651, 0.771], ["O", "4a", 0.212, 0.265, 0.848], ["O", "4a", 0.238, 0.999, 0.282], ["O", "4a", 0.241, 0.5032, 0.773]]}}, "values": {"volume_Å3_per_atom": 13.68, "density_g_per_cm3": 9.41, "formation_energy_eV_per_atom": -1.882, "band_gap_eV": 2.07, "least_direct_gap_eV": 2.07, "magnetic_order": "none"}, "measured": ["Measured at 296 K: a = 5.434 Å, b = 16.432 Å and c = 5.456 Å (Okudera et al., Acta Crystallographica B, 2018; COD 2108252). The relaxed volume is 1.1% larger. In the measured cell, the relaxed fractional coordinates put every atom within 0.09 Å of its measured place."], "notes_on_the_results": {"notes": ["Relaxed Bi₂WO₆: space group Pca2_1, 36 atoms in the primitive cell, 13.68 Å³ per atom, 9.41 g/cm³", "Neighbours: Bi1 has 6 O at 2.22 to 2.57 Å. Bi2 has 7 O (6 at 2.22 to 2.52 and 1 at 2.97 Å) [2 more O at 3.37 to 3.42 Å]. W has 6 O (4 at 1.81 to 1.88 and 2 at 2.15 to 2.16 Å) [WO₆ octahedron, uneven bonds, angles 81 to 99°]. O1 and O2 have 1 W at 1.88 Å and 2 Bi at 2.49 to 2.57 Å. O3 has 2 W at 1.81 and 2.16 Å (159° apart). O4 has 2 W at 1.82 and 2.15 Å (148° apart) and 1 Bi at 2.97 Å. O5 and O6 have 4 Bi at 2.22 to 2.47 Å. The shortest Bi–Bi distance is 3.71 Å, W–W 3.81 Å and Bi–W 3.85 Å.", "DFT ends in this structure both from the starting structure and from a learned potential's guess.", "Formation energy: −1.882 eV per atom, from rhombohedral Bi (space group R-3m), bcc W (space group Im-3m) and O₂ molecules.", "Magnetism: no moments survive from a start with parallel spins.", "Band gap (vdW-DF3-opt2): 2.07 eV, direct, at Γ. The conduction bands are as low at the zone-boundary point k = (0, 0.5, 0), to within 0.01 eV. Spin–orbit coupling, which is left out, may narrow this gap. In our tests on 266 insulators with bismuth, pooled over methods from PBE and r²SCAN to hybrids and G₀W₀, it took 0.45 eV off the gap in the median, and up to 1.7. Here k is in the reciprocal axes of the conventional cell."]}, "run_times": {"this_calculation": ["The learned potential PET-MAD, first guess at the structure, which DFT may not use (36 atoms): 10 s on 4 vCPUs (AMD EPYC).", "VASP, vdW-DF3-opt2 single point, 3 runs (36 atoms): from 3.0 min (12 k-points, spin-polarised, light settings) to 7.4 min (50 k-points) on 32 vCPUs, summing to 14 min.", "The learned potential PET-OMat, finite-difference Hessian to precondition DFT's relaxation, 2 runs (36 atoms): 18 to 19 s each on 4 vCPUs (AMD EPYC).", "VASP, vdW-DF3-opt2 relaxation, 2 runs (36 atoms): 10 min (9 k-points, 7 steps) and 13 min (12 k-points, 6 steps) on 32 vCPUs.", "VASP, vdW-DF3-opt2 single point with band energies (36 atoms, 18 k-points, bands at 55 k-points): 18 min on 32 vCPUs (AMD EPYC).", "Together these used 30 vCPU-hours."]}}